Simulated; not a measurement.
{"formula": "LiWF5", "space_group": "C2/c", "property": "a calculation that gave no result", "of": {"calculation": "magnetocrystalline anisotropy", "settings": {"functional": "r2SCAN", "self-consistent": false}}, "method": {"name": "magnetocrystalline anisotropy, for the crystal as relaxed in r²SCAN+U (U = 3 eV on W)", "program": "dft"}, "notes": ["The remaining notes are on the crystal's structure and ground state.", "The gap in r²SCAN+U may be too narrow, but a U on Mo or W can also open a gap in a crystal that is really a metal.", "The magnetic orders were compared without spin–orbit coupling, which is strong on W, and can change which is lowest.", "r²SCAN+U can choose the wrong magnetic order, or give one to a crystal that really has none."], "caution": "The crystal's structure or ground state is in some doubt; see the notes after the results.", "structure": {"cell": {"a": 8.384, "b": 6.814, "c": 7.876, "beta": 119.2}, "sites": [["Li", "4e", 0, 0.4469, 0.25], ["W", "4a", 0, 0, 0], ["F", "4e", 0, 0.912, 0.25], ["F", "8f", 0.0325, 0.2719, 0.4499], ["F", "8f", 0.2374, 0.4613, 0.8562]], "relaxed_in": "r²SCAN+U (U = 3 eV on W)", "starting_structure": "a calculated one from the Alexandria database"}, "ground_state": {"method": "r²SCAN+U", "program": "dft", "energy_above_hull_meV_per_atom": 11, "magnetic_order": "antiferromagnetic"}, "notes_on_the_results": {"notes": ["The anisotropy is not settled, since second variation couldn't be solved, and self-consistent runs alone aren't made for an order of so low a symmetry. The finest k-mesh has 60 points, with a smearing of 0.05 eV.", "The remaining notes are on the crystal's structure and ground state.", "The lowest calculated mixture of competing phases rests on the fitted energy of W, with which that metal's compounds are usually off by 0.1 eV for each of its atoms, and seldom by over 0.3. Alloys and other metal-rich compounds of W are left out in r²SCAN+U, and one of them might lower the mixture."]}, "run_times": {"this_calculation": ["r²SCAN single point with force-theorem magnetic anisotropy, stopped by an error (14 atoms, 60 k-points, spin-polarised): 22 s on 16 vCPUs (Intel Xeon).", "r²SCAN single point (14 atoms, 60 k-points, spin-polarised): 16 s on 16 vCPUs (Intel Xeon).", "pymatgen, Ewald sums of magnetic dipoles: 1 s on 4 vCPUs (AMD EPYC).", "Together these used 10 vCPU-minutes."]}}